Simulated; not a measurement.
{"formula": "Sr2IrInN", "space_group": "P4/mmm", "property": "orbital make-up of the electronic states", "method": {"name": "r²SCAN, with Löwdin's projections of the states", "program": "our DFT code", "known_error": "In our tests on 61 crystals, our DFT code and VASP agreed within 0.05 eV on a centre and 1 point on a share nine times in ten, but another choice of orbitals often changes a share by 10 to 60% of itself, and typically moves a centre by 0.1 eV, or by 0.3 for an early metal's d and 0.7 for a metal's p."}, "notes": ["Our DFT code projects the states on free atoms' orbitals, made orthogonal by Löwdin's method, and our own script averages over energy, so counts and shares are approximate.", "A shell's centre is the mean energy of the middle 80% of its filled states, over all its element's atoms, and its marks are the means around their 10% and 90% points. Its count includes its share of the bonds, so a formally empty shell has one too.", "What a shell has below the lowest energy that is counted, as in the 2s bands of N, O and F, is left out, so its count can be short.", "Energies are from the Fermi level, and states are counted down to −12 eV, or −17 for In 5s. A shell may have gaps between its marks, so its centre is a mean and needn't be a level. Weight in a distant band can pull a mark far out, and the centre too.", "Densities of states are of both spins, and are converged to about 5%, except beside narrow peaks and in dips. Those at the Fermi level are averaged over about 0.1 eV, so beside a steep edge they take in its tail.", "The rest of the states lies in shells that aren't named, such as most elements' outer s, or in no orbital, as between the atoms. Most metals' empty p shells aren't projected on, so their neighbours' counts and shares take in part of that weight.", "The empty d shell of Sr is projected on for the shares, and not for the counts.", "The d shell of Sr is wide enough to take in part of the neighbours' states, so its weight at the Fermi level can be too high.", "These states are calculated without spin–orbit coupling, which would split In 5p and Ir 5d."], "structure": {"cell": {"a": 5.58, "c": 3.771}, "sites": [["Sr", "2e", 0, 0.5, 0.5], ["Ir", "1a", 0, 0, 0], ["In", "1c", 0.5, 0.5, 0], ["N", "1b", 0, 0, 0.5]], "relaxed_in": "r²SCAN", "starting_structure": "a calculated one from the Alexandria database"}, "values": {"filled_shells": {"Ir 5d": {"electrons_per_atom": 7.7, "centre_eV": -2.96, "lower_mark_eV": -6.0, "upper_mark_eV": -1.5}, "In 5s": {"electrons_per_atom": 1.6, "centre_eV": -5.47, "lower_mark_eV": -6.4, "upper_mark_eV": -3.2}, "In 5p": {"electrons_per_atom": 2.6, "centre_eV": -1.42, "lower_mark_eV": -3.6, "upper_mark_eV": -0.2}, "N 2p": {"electrons_per_atom": 4.2, "centre_eV": -5.05, "lower_mark_eV": -7.5, "upper_mark_eV": -2.2}}, "states_at_the_fermi_level_per_eV_per_atom": 0.59, "mean_states_per_eV_per_atom_in_ranges_from_the_fermi_level": {"−1.5 to 0 eV": 0.44, "−0.3 to 0 eV": 0.48, "0 to 0.3 eV": 0.58, "0 to 1.5 eV": 0.49}, "shares_at_the_fermi_level_percent": {"In 5p": 38, "Sr 4d": 24, "Ir 5d": 19, "N 2p": 8, "In 5s": 2, "the rest": 8}, "states_at_the_fermi_level_per_eV_per_atom_of_its_element": {"Sr 4d": 0.36, "Ir 5d": 0.57, "In 5s": 0.067, "In 5p": 1.12, "N 2p": 0.25}}, "ground_state": {"method": "r²SCAN", "program": "our DFT code", "energy_above_hull_meV_per_atom": 84, "magnetic_order": "none"}, "notes_on_the_results": {"notes": ["Within 1.5 eV of the Fermi level the density of states, per eV and atom and averaged over about 0.1 eV, is highest (0.64) at +0.10 eV. Within 1.5 eV of the Fermi level it is lowest (0.33) at the lower end of that range."]}, "run_times": {"this_property": ["Our DFT code, r²SCAN single point with density of states, 2 runs (5 atoms, 490 k-points, 2,448-point k-mesh for the density of states): 28 to 32 s each on 4 vCPUs (AMD EPYC).", "Of these, the runs added for the analysis of the shells (methods run: r²SCAN) used 2.1 vCPU-minutes.", "Of these, the runs added for the analysis of the Fermi level (methods run: r²SCAN) used 1.9 vCPU-minutes.", "A calculation may also rest on runs that weren't added for it."]}}